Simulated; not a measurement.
{"formula": "SrAu2GeSe4", "space_group": "I222", "property": "piezoelectric response", "method": {"name": "r²SCAN+rVV10, from the Berry phases and stresses of strained cells, the Born charges and the vibrations at Γ, at 0 K, with the response to a field in r²SCAN", "program": "dft", "known_error": "In our tests of r²SCAN on three crystals like wurtzite, d₃₃ was 2 to 20% from the measured one, and a soft crystal's coefficients, or those whose electrons' and atoms' parts largely cancel, can be much further off."}, "notes": ["The coefficients are the independent ones of one domain, in Voigt's notation, with x along a and y in the plane of a and b. e is for a held strain, and d for a free crystal. Both change sign in the inverted crystal.", "The values leave out spin–orbit coupling."], "caution": "Some of these results are doubtful; see the notes after them.", "structure": {"cell": {"a": 6.666, "b": 7.751, "c": 8.175}, "sites": [["Sr", "2a", 0, 0, 0], ["Au", "4h", 0.5, 0.3103, 0], ["Ge", "2d", 0, 0.5, 0], ["Se", "8k", 0.2009, 0.3219, 0.1726]], "relaxed_in": "r²SCAN+rVV10", "starting_structure": "a calculated one, made by putting other elements into a structure from the Materials Project or the Crystallography Open Database and relaxing it with the learned potential PET-OMat"}, "values": {"largest_longitudinal_e_C_per_m2": 0.57, "largest_longitudinal_d_pC_per_N": null, "largest_shear_d_pC_per_N": null, "size_of_hydrostatic_d_pC_per_N": 0.0, "largest_longitudinal_g_mV_m_per_N": 214, "largest_thickness_coupling_k2_percent": 4.8, "largest_shear_thickness_coupling_k2_percent": null, "largest_clamped_film_e31f_C_per_m2": 1.03, "largest_harvesting_figure_GPa": null, "e_C_per_m2": {"e14": 0.4, "e25": 0.11, "e36": 0.97}, "d_pC_per_N": null, "elastic_constants_GPa": {"C11": 80.6, "C12": 18.2, "C13": 33.0, "C22": 48.2, "C23": 24.2, "C33": 34.0, "C44": 5.5, "C55": 14.0, "C66": 8.3}}, "ground_state": {"method": "r²SCAN+rVV10", "program": "dft", "energy_above_hull_meV_per_atom": 33, "magnetic_order": "none"}, "notes_on_the_results": {"notes": ["Strain coefficients, for a free crystal, as calculated but too unsure to count: d₁₄ = 71.7, d₂₅ = 8.2 and d₃₆ = 117 pC/N.", "The longitudinal e is largest in size along (x, y, z) = (0.58, 0.58, 0.58), at +0.57 C/m². Of that, +0.18 comes from the electrons with the atoms held, and +0.39 from the atoms' shifts, to which the vibration at 23 cm⁻¹ (57% Sr, 25% Se and 18% Au, by kinetic energy) gives +0.26.", "A plate's most nearly longitudinal thickness vibration has a coupling k² of up to 4.8%, with the plate's normal along (x, y, z) = (0.47, 0.68, 0.56). Along it, the static permittivity with the cell held is 15.7, and the stiffness against stretching is 44 GPa. A shear thickness vibration's k² is too unsure to count as a result, since a small error in the forces would change it by more than a quarter.", "In a film that its substrate holds in the plane, the transverse coefficient e₃₁,f, which is the charge on its faces for a stretch in the plane, is up to 1.03 C/m² in size, with the film's normal along (x, y, z) = (0.48, 0.48, 0.74). With that normal, e₃₁,f is −1.03 C/m² for a stretch along (x, y, z) = (−0.66, 0.75, −0.06), against −0.16 for one across that. Of the −1.03, −0.23 comes from the electrons with the atoms held, and −0.80 from the atoms' shifts, to which the vibration at 23 cm⁻¹ (57% Sr, 25% Se and 18% Au, by kinetic energy) gives −0.63. Its square over the permittivity is too unsure to count as a result, since a small error in the forces would change that by more than a quarter.", "The strain coefficients d are too unsure to count one by one, since together they would change by more than a quarter with C₁₁, C₂₂, … C₆₆ each 1 GPa stiffer and the vibrations stiffer by their likely error. Most of that change comes from the vibrations, the lowest of which is at 23 cm⁻¹. So stiffened, the largest longitudinal d would be 26.6 pC/N and the largest shear coefficient would be 76.4 pC/N. A plate's largest voltage coefficient g is less sensitive, and is 214 mV m/N in size, with the field along (x, y, z) = (0.56, 0.70, 0.44). The crystal isn't polar, so an equal pressure on all sides gives no polarisation.", "Those oversensitive figures came out as follows: the shear k² 27.0%, e₃₁,f²/ε 5.9 GPa, the largest longitudinal d 37.9 pC/N and the largest shear coefficient 117.0 pC/N.", "The remaining notes are on the crystal's structure and ground state.", "At its size, the gap in r²SCAN+rVV10 is typically 20 to 40% too narrow, by our tests, and can be under half the real one."]}, "run_times": {"this_property": ["r²SCAN+rVV10 finite-difference Γ-point phonons with their ground state, 2 runs (8 atoms): 1.7 min (192 k-points) and 5.5 min (9×9×9 k-mesh) on 16 vCPUs (AMD EPYC).", "r²SCAN DFPT permittivity and Born charges with their ground state (8 atoms, 192 k-points, further k-points of its own for the field's response): 1.8 min on 4 vCPUs (Intel Xeon 6975P-C).", "r²SCAN+rVV10 single point with Berry-phase polarisation (8 atoms, 7×7×7 k-mesh): 27 s on 4 vCPUs (AMD EPYC).", "r²SCAN+rVV10 single point with Berry-phase polarisation, 6 runs (8 atoms, 7×7×7 k-mesh): 15 to 20 s each on 16 vCPUs, summing to 1.7 min.", "Together these used 2.5 vCPU-hours."]}}